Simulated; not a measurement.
{"formula": "PaS2I", "space_group": "Pmmn", "property": "spin–orbit splittings at the band edges", "method": {"name": "r²SCAN with spin–orbit coupling", "program": "dft", "known_error": "In our tests on 11 semiconductors with no atom heavier than tellurium, r²SCAN's split-off energies were typically 5% under the measured ones (in Carrier and Wei, arXiv:cond-mat/0403409), while its gaps are usually too narrow, and its spin splittings have had only one test against measurement (Sakano et al., arXiv:1205.3005)."}, "notes": ["The bands, and so the gap, were made self-consistent with spin–orbit coupling, with no atom moved.", "The crystal has an inversion, which with time reversal keeps every level twofold, so no band's spins are split.", "Coordinates of k are in the reciprocal axes of the conventional cell.", "The remaining notes are on the crystal's structure and ground state.", "Few compounds of Pa have been made, so a missing competing phase is likelier than usual.", "The ground state's two gaps alone don't show whether spin–orbit coupling has inverted the bands.", "With spin–orbit coupling a gap in r²SCAN+rVV10 is usually too narrow, unless the bands are inverted, so it needn't be nearer the real one than the gap without."], "caution": "Some of these results are doubtful; see the notes after them.", "structure": {"origin_choice": 2, "cell": {"a": 4.202, "b": 6.655, "c": 8.534}, "sites": [["Pa", "2a", 0.25, 0.25, 0.1068], ["S", "4e", 0.25, 0.4993, 0.852], ["I", "2a", 0.25, 0.25, 0.4481]], "relaxed_in": "r²SCAN+rVV10", "starting_structure": "a calculated one from the Alexandria database"}, "values": {"r²SCAN_gap_without_the_coupling_eV": 0.91, "r²SCAN_gap_with_the_coupling_eV": 0.62, "valence_top_at": "Γ", "conduction_bottom_at": "near k = (0.5, 0.25, 0.5)", "valence_spin_splitting_meV": 0, "valence_spin_splitting_coefficient_α_eV_Å": 0, "conduction_spin_splitting_meV": 0, "conduction_spin_splitting_coefficient_α_eV_Å": 0}, "ground_state": {"method": "r²SCAN+rVV10", "program": "dft", "energy_above_hull_meV_per_atom": 0, "magnetic_order": "none"}, "notes_on_the_results": {"notes": ["In so narrow a gap the coupling may have inverted the bands, which this calculation doesn't check.", "Without the coupling, neither edge is a threefold level that lies clear of the other bands, so no split-off energy is given.", "The remaining notes are on the crystal's structure and ground state.", "The crystal's relaxation moved far from the starting structure.", "At its size, the gap in r²SCAN+rVV10 is typically 20 to 40% too narrow, by our tests, and can be under half the real one."]}, "run_times": {"this_property": ["r²SCAN single point, 2 runs (8 atoms): 8 s (54 k-points) and 21 s (168 k-points) on 4 vCPUs (Intel Xeon).", "r²SCAN single point with band energies (8 atoms, 96 k-points, bands at 118 k-points): 18 s on 16 vCPUs (Intel Xeon).", "r²SCAN single point with band energies, 2 runs (8 atoms, 96 k-points): 13 s (bands at 17 k-points) and 27 s (bands at 38 k-points) on 4 vCPUs (Intel Xeon).", "r²SCAN+SOC single point with band energies (8 atoms, 60 k-points, with a search for the band edges over many further k-points): 6 s on 16 vCPUs (AMD EPYC).", "Together these used 11 vCPU-minutes."]}}